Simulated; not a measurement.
{"formula": "PbPdF4", "space_group": "I4/mcm", "property": "band gap", "method": {"name": "HSE06, without phonons or spin–orbit coupling, but for the values that name the coupling", "program": "dft", "known_error": "We have no test on such crystals, and in our tests on nine compounds of Pd, Pt or Ir without moments, none an oxide, fluoride or chloride, HSE06 missed the measured gap by 0.3 eV on average, either way."}, "notes": ["If this gap lies between the filled and the empty d levels of Pd, excitations within that shell can absorb light far below it.", "The change that spin–orbit coupling makes to the gap is from HSE06 made self-consistent with it.", "In our tests on five halides of Tl or Pb, HSE06's gap with the coupling was 0.4 to 1.0 eV narrower than the measured one.", "Coordinates of k are in the reciprocal axes of the conventional cell."], "values": {"band_gap_eV": 3.05, "gap_type": "indirect", "valence_top_at": "zone-boundary point k = (0, 0, 1)", "conduction_bottom_at": "Γ", "least_direct_gap_eV": 3.38, "least_direct_gap_at": "Γ", "band_gap_with_spin_orbit_eV": 2.87, "least_direct_gap_with_spin_orbit_eV": 3.19}, "structure": {"cell": {"a": 5.897, "c": 10.783}, "sites": [["Pb", "4a", 0, 0, 0.25], ["Pd", "4d", 0, 0.5, 0], ["F", "16l", 0.1686, 0.6686, 0.1301]], "relaxed_in": "r²SCAN", "starting_structure": "a calculated one from the Materials Project"}, "ground_state": {"method": "r²SCAN", "program": "dft", "energy_above_hull_meV_per_atom": 0, "band_gap_eV": 1.42, "band_gap_with_spin_orbit_eV": 1.26, "magnetic_order": "none"}, "run_times": {"this_property": ["HSE06 single point with band energies, 2 runs (12 atoms): 9 s (3×3×3 k-mesh, bands at 1 k-point) and 20 s (75 k-points, bands at 4 k-points) on 16 vCPUs (AMD EPYC).", "HSE06+SOC single point with band energies (12 atoms, 3×3×3 k-mesh, bands at 1 k-point): 66 s on 16 vCPUs (AMD EPYC).", "Together these used 25 vCPU-minutes."]}}